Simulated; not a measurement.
{"series": "The resistance of grain boundaries in CuAl2 (θ phase): symmetric tilt about [001]", "what_changes": "the tilt angle, which is 0° on (100). A member keeps its usual name, which may be another description of the same boundary.", "about": "These values are gathered from the members' own records, and the series may have further members that aren't given here. A pair of members is compared in the methods that have both. The methods disagree on it if two put it in opposite orders, each by more than any stated margin, and it's otherwise too close to tell if one is within that margin. Signs are counted likewise. A percentage is null where the mean size is within the margin. Agreement between methods doesn't show that they're right.", "quantities": [{"quantity": "the specific resistance at 300 K, in fΩ m²", "methods_and_checks": ["Landauer transmission from plane-wave DFT, in r²SCAN, PBEsol and LAK (the meta-GGA of Lebeda, Aschebrock and Kümmel), across one flat, ordered boundary that r²SCAN relaxed from potentials' proposals. The resistance leaves out the perfect crystals' ballistic one. We found no usable measurement of the resistance of a boundary or fault in such a compound. On elemental metals' clean boundaries this method missed its lab check, as in earlier studies, since real polycrystals resisted up to several times as much."], "members": [{"member": "Σ13 (510)[001] symmetric tilt boundary, at 22.6°", "note": "Its disturbed atoms lie in separate layers, or spread over more than 9 Å, so it may include a fault beside the named boundary, and its values are those of the whole. Few or none of the search's random starts led straight to this form, so a lower one may well exist.", "r²SCAN": 0.737, "PBEsol": 0.673, "LAK": 0.771}, {"member": "Σ5 (310)[001] symmetric tilt boundary, at 36.9°", "note": "Its disturbed atoms lie in separate layers, or spread over more than 9 Å, so it may include a fault beside the named boundary, and its values are those of the whole.", "r²SCAN": 0.503, "PBEsol": 0.449, "LAK": 0.524}, {"member": "Σ5 (210)[001] symmetric tilt boundary, at 53.1°", "note": "Its disturbed atoms lie in separate layers, or spread over more than 9 Å, so it may include a fault beside the named boundary, and its values are those of the whole.", "r²SCAN": 0.615, "PBEsol": 0.559, "LAK": 0.646}], "agreement": {"margin": 0.02, "all methods": {"on_each_member's_sign": {"agree": 3, "disagree": 0}, "on_each_pair's_order": {"agree": 3, "disagree": 0}}, "PBEsol against r²SCAN": {"on_each_member's_sign": {"agree": 3, "disagree": 0}, "on_each_pair's_order": {"agree": 3, "disagree": 0}, "mean_difference": -0.058, "mean_absolute_difference_as_percent_of_the_mean_size": 9.4, "mean_absolute_difference_in_changes_between_members_as_percent_of_their_mean_size": 4.3}, "LAK against r²SCAN": {"on_each_member's_sign": {"agree": 3, "disagree": 0}, "on_each_pair's_order": {"agree": 3, "disagree": 0}, "mean_difference": 0.0287, "mean_absolute_difference_as_percent_of_the_mean_size": 4.6, "mean_absolute_difference_in_changes_between_members_as_percent_of_their_mean_size": 5.6}}}]}